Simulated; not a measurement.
{"formula": "CaZn2MnF8", "space_group": "I-4", "property": "effective masses", "method": {"name": "r²SCAN+U without spin–orbit coupling or phonons, as the bare bands' conductivity masses, averaged over each edge's carriers at 300 K", "program": "The DFT code and BoltzTraP2 26.3.1"}, "notes": ["A carrier's mass is the harmonic mean over directions.", "The distance to the next band is the least at one k-point, among the states within 0.1 eV of the edge.", "A density-of-states mass is that of one band with both spins which would hold as many carriers.", "The moments are held in their order, which a real crystal may have lost at 300 K. Another order, even of nearly the same energy, can halve or double a heavy mass.", "Values are capped at 50 mₑ. A heavier mass is only rough, and the interpolation's noise can make it far too light.", "These masses can depend strongly on the U, and with the same U two codes differed by a quarter in one of our tests. Real carriers in such a crystal may hop as small polarons, which are left out.", "Coordinates of k are in the reciprocal axes of the conventional cell.", "The remaining notes are on the crystal's structure and ground state.", "In our tests on five chlorides and bromides, the gap in r²SCAN with a U was up to 1.5 eV too narrow. We have tested no fluoride, whose gap may be several eV too narrow.", "r²SCAN+U can choose the wrong magnetic order, or give one to a crystal that really has none."], "caution": "Some of these results are doubtful; see the notes after them.", "values": {"electron_mass_mₑ": 0.51, "electron_masses_by_direction_mₑ": {"in the ab plane": 0.51, "along c": 0.53}, "electron_density_of_states_mass_mₑ": 0.32, "effective_density_of_conduction_states_at_300_K_per_cm3": 4.6e+18, "conduction_bottom_at": "Γ", "distance_to_the_next_conduction_band_of_its_spin_eV": 3.89, "distance_to_the_conduction_bottom_of_the_other_spin_eV": 0.29, "hole_mass_mₑ": 18, "hole_masses_by_direction_mₑ": {"in the ab plane": 12, "along c": "over 50"}, "hole_density_of_states_mass_mₑ": 18, "effective_density_of_valence_states_at_300_K_per_cm3": 1.9e+21, "valence_top_at": "zone-boundary point k = (0.5, 0, 0.5)", "distance_to_the_next_valence_band_of_its_spin_eV": 0.03, "distance_to_the_valence_top_of_the_other_spin_eV": 1.44}, "structure": {"cell": {"a": 5.18, "c": 10.783}, "sites": [["Ca", "2a", 0, 0, 0], ["Zn", "2b", 0, 0, 0.5], ["Zn", "2c", 0, 0.5, 0.25], ["Mn", "2d", 0, 0.5, 0.75], ["F", "8g", 0.1806, 0.2619, 0.5928], ["F", "8g", 0.1931, 0.7624, 0.1627]], "relaxed_in": "r²SCAN+U (U = 1.7 eV on Mn)", "starting_structure": "a calculated one from the Alexandria database"}, "ground_state": {"method": "r²SCAN+U", "program": "dft", "energy_above_hull_meV_per_atom": 27, "magnetic_order": "ferromagnetic", "kind_of_order_is_decided_in_this_method": false}, "notes_on_the_results": {"notes": ["Holes, whose edge lies at the zone-boundary point k = (0.5, 0, 0.5): 12.5 mₑ in the ab plane and 240 along c, with a harmonic mean of 18.2. Their density-of-states mass, that of one band with both spins which would hold as many carriers as all their valleys do, is 17.7 mₑ. At the edge's own wavevector, the next band of its spin lies 0.22 eV lower. Among the states within 0.1 eV of the edge, that vertical distance falls to about 0.03 eV. The other spin's edge lies about 1.44 eV lower.", "The remaining notes are on the crystal's structure and ground state.", "The magnetic order is undecided, since the lowest states are too close to rank with confidence.", "The gap depends on the order: in r²SCAN+U and on the same k-points, another state, with opposed spins and no net moment, has a gap that is 0.17 eV wider."], "on_the_method": {"known_error": "We have no test on magnets or on bands as narrow as its holes', whose masses depend strongly on the functional and the U, and whose real carriers often hop as small polarons."}}, "run_times": {"this_property": ["r²SCAN+U single point with band energies, 5 runs (12 atoms, 256 k-points, spin-polarised): from 15 s (bands at 67 k-points) to 32 s (bands at 320 k-points) on 16 vCPUs (AMD EPYC), summing to 2.0 min.", "r²SCAN+U single point with band energies (12 atoms, 256 k-points, bands at 1 k-point, spin-polarised): 22 s on 4 vCPUs (AMD EPYC).", "BoltzTraP2, band interpolation and Boltzmann transport (12 atoms, 5 bands, 312 irreducible k-points): 5 s on 4 vCPUs (Intel Xeon).", "Together these used 34 vCPU-minutes."]}}